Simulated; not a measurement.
{"formula": "C7H6Cl2N4", "space_group": "P2_1/c", "property": "point defect", "of": {"defect": "Se on Cl's site", "site": ["Cl", "4e", 0.3892, 0.1036, 0.7794]}, "method": {"name": "HSE06 supercell at one k-point, with the atoms held where r²SCAN+rVV10 left them after a search in PBEsol, and corrected for its size", "program": "VASP 6.6.1, with our DFT code for the band gap and the permittivities, our DFT code for the search for higher spins, and pydefect 0.10.1 for the correction"}, "notes": ["Charges from +1 to −1 were calculated, in a supercell of 228 atoms whose images lie 10.0 Å apart. There, at one mean-value k-point, away from Γ, VASP relaxed eleven defect structures with PBEsol, and then, with r²SCAN+rVV10, the best at each charge that the defect held. A relaxation stops, often at its first step in the second functional, once it is predicted to gain under 4 meV more in the first or 8 meV in the second, and that gain is counted. One that runs out of steps may have up to 50 meV left. The size correction (after Kumagai and Oba) uses a static permittivity of 2.7 to 3.8 by axis. Of two sites it is on the one that is lowest at a charge of −1, by 0.36 eV in PBEsol. Its other charges were started only there, and on another site its levels may differ.", "Only the nearest neighbours are listed, so longer bonds may be left out.", "The remaining notes are on the crystal's structure and ground state.", "In a crystal of molecules, the gap in r²SCAN+rVV10 was typically 35 to 45% narrower than by G₀W₀ in our tests."], "caution": "Some of these results are doubtful; see the notes after them.", "structure": {"cell": {"a": 4.127, "b": 10.005, "c": 21.21, "beta": 98.42}, "sites": [["C", "4e", 0.0611, 0.0022, 0.418], ["C", "4e", 0.0725, 0.0125, 0.9248], ["C", "4e", 0.1717, 0.0027, 0.1258], ["C", "4e", 0.1542, 0.1389, 0.4378], ["C", "4e", 0.1704, 0.1426, 0.9438], ["C", "4e", 0.2816, 0.1366, 0.1513], ["C", "4e", 0.3112, 0.6176, 0.6553], ["H", "4e", 0.1573, 0.2154, 0.1216], ["H", "4e", 0.1809, 0.5678, 0.9532], ["H", "4e", 0.2032, 0.0113, 0.5908], ["H", "4e", 0.1988, 0.5719, 0.4496], ["H", "4e", 0.2301, 0.1488, 0.2001], ["H", "4e", 0.5456, 0.1496, 0.1531], ["N", "4e", 0.0108, 0.2481, 0.9107], ["N", "4e", 0.2315, 0.74, 0.6387], ["N", "4e", 0.3879, 0.1742, 0.4842], ["N", "4e", 0.4001, 0.19, 0.9887], ["Cl", "4e", 0.2059, 0.5389, 0.8433], ["Cl", "4e", 0.3892, 0.1036, 0.7794]], "relaxed_in": "r²SCAN+rVV10", "starting_structure": "a measured one from the Crystallography Open Database"}, "values": {"host_band_gap_eV": 3.65, "stable_charges": [1, 0, -1], "transition_levels": [{"charges": "+1/0", "above_valence_band_eV": null, "below_conduction_band_eV": null}, {"charges": "0/-1", "above_valence_band_eV": 2.46, "below_conduction_band_eV": 1.19}]}, "ground_state": {"method": "r²SCAN+rVV10", "program": "our DFT code", "energy_above_hull_meV_per_atom": 360, "magnetic_order": "none"}, "notes_on_the_results": {"notes": ["VASP then ran HSE06 on three of the defect's structures and on the perfect cell, with the atoms held. Those are the states that were stable in r²SCAN or might become so, and the hybrid hasn't tested any other charge. The valence-band top is the perfect cell's highest level, moved by r²SCAN's step from its k-point to the true top, and the gap of 3.6 eV is HSE06's by our DFT code.", "As the Fermi level rises through the gap, the defect's charge goes from +1 to 0, then −1. (0/−1) lies 2.46 eV above the valence-band top and 1.19 eV below the conduction-band bottom.", "At a charge of −1, it has 1 C at 1.87 Å, where Cl had 1 C at 1.72 Å. At a charge of 0, with one unpaired electron and 73% of the atoms' spin on one Se, it has 1 C at 1.88 Å, where Cl had 1 C at 1.72 Å. At a charge of +1, it has 1 C at 1.92 Å and 1 Cl at 2.20 Å, where Cl had 1 C at 1.72 Å, and one Cl atom has moved 1.2 Å towards the defect's site.", "Where a closed shell's last filled and first empty orbitals lay close in energy and were at least partly localised, our DFT code relaxed it in r²SCAN+rVV10 both without spin and as a triplet. For the charge of +1, where they lay 0.52 eV apart, the triplet lies 0.47 eV higher than the closed shell. For the charge of −1, where they lay 0.42 eV apart, the triplet puts an electron into the conduction band, and so isn't counted as a state of the defect; its total energy is 1.26 eV higher than the closed shell's. Our DFT code then ran HSE06 on both spins, each held at its own structure in r²SCAN+rVV10. In HSE06 the triplet at +1 is 0.73 eV higher than the closed shell. At the closed shell's structure instead, the triplet lies 1.49 eV higher than the closed shell. The triplet at −1 was not run in HSE06. No state with opposed spins and no net moment was sought.", "At a charge of +1, HSE06 leaves a force of 0.8 eV/Å, net of any in the perfect cell, on an atom, so that state might gain up to some tenths of an eV by relaxing.", "HSE06 often makes so wide a gap too narrow, by a few tenths of an eV or, in the widest, by over 2 eV, so levels may lie further from one edge or both than is given, and one just inside the true gap may be missed.", "At one or more charges, the potentials at the distant atoms, on which the correction for the supercell's size is aligned, disagree among themselves. So that correction is unusually uncertain there, and the values that it's likeliest to spoil aren't given.", "The remaining notes are on the crystal's structure and ground state.", "Its volume ends 6% smaller than in the measured structure from which it began. The calculation leaves out thermal and zero-point expansion."], "on_the_method": {"known_error": "Only two deep acceptors' levels were checked, which were 0.06 and 0.13 eV deeper than measured."}}, "run_times": {"this_property": ["Our DFT code, r²SCAN single point, 2 runs (76 atoms): 12 s (12 k-points) and 17 s (48 k-points) on 16 vCPUs (Intel Xeon).", "Our DFT code, r²SCAN single point with band energies, 4 runs (76 atoms): from 11 s (12 k-points, bands at 8 k-points) to 31 s (12 k-points, bands at 42 k-points) on 16 vCPUs (Intel Xeon), summing to 70 s.", "Our DFT code, HSE06 single point with band energies (76 atoms, 10 k-points, bands at 2 k-points): 4.5 min on 32 vCPUs (Intel Xeon).", "Our DFT code, r²SCAN DFPT Γ-point phonons, permittivity and Born charges with their ground state (76 atoms, 20 k-points, further k-points of its own for the field's response): 4.7 min on 16 vCPUs (Intel Xeon).", "pydefect, finite-size charge corrections, 16 runs: 3 to 9 s each on 4 vCPUs, summing to 70 s.", "Our DFT code, r²SCAN+rVV10 relaxation of a supercell's atoms, to compare its spins, 2 runs (228 atoms, 1 k-point, 4 steps): 5.3 to 10 min each on 4 vCPUs (Intel Xeon).", "Our DFT code, r²SCAN+rVV10 relaxation of a supercell's atoms, to compare its spins, 2 runs (228 atoms, 1 k-point, spin-polarised): 12 min (9 steps) and 39 min (19 steps) on 16 vCPUs (Intel Xeon).", "Our DFT code, HSE06 single point of a supercell, to compare its spins, 3 runs (228 atoms, 1 k-point): from 15 min to 58 min (spin-polarised) on 4 vCPUs (Intel Xeon), summing to 2.0 h.", "Its runs, timed or not, include those on the perfect crystal, and the semilocal search for the defect's structures."]}}